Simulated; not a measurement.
{"formula": "C10H6N8", "space_group": "P2_1/c", "property": "effective masses", "method": {"name": "r²SCAN+rVV10 without spin–orbit coupling or phonons, as the bare bands' conductivity masses, averaged over each edge's carriers at 300 K", "program": "The DFT code and BoltzTraP2 26.3.1"}, "notes": ["A carrier's mass is the harmonic mean over directions.", "The distance to the next band is the least at one k-point, among the states within 0.1 eV of the edge.", "Values are capped at 50 mₑ. A heavier mass is only rough, and the interpolation's noise can make it far too light.", "Coordinates of k are in the reciprocal axes of the conventional cell."], "caution": "Some of these results are doubtful; see the notes after them.", "values": {"electron_mass_mₑ": 3.2, "electron_masses_by_direction_mₑ": {"along b": 1.7, "along c": 3.0, "normal to the bc plane": "over 50"}, "electron_density_of_states_mass_mₑ": 3.7, "effective_density_of_conduction_states_at_300_K_per_cm3": 1.8e+20, "conduction_bottom_at": "Γ", "distance_to_the_next_conduction_band_eV": 0.17, "hole_mass_mₑ": 11, "hole_masses_by_direction_mₑ": {"along b": 4.3, "at 18° from the normal to the bc plane": 47, "at 18° from c": "over 50"}, "hole_density_of_states_mass_mₑ": 13, "effective_density_of_valence_states_at_300_K_per_cm3": 1.2e+21, "valence_top_at": "near k = (0.35, 0, 0.43)", "distance_to_the_next_valence_band_eV": 0.0}, "structure": {"cell": {"a": 12.845, "b": 5.433, "c": 6.732, "beta": 91.53}, "sites": [["C", "4e", 0.0938, 0.0049, 0.0665], ["C", "4e", 0.2025, 0.0063, 0.141], ["C", "4e", 0.2655, 0.7017, 0.6193], ["C", "4e", 0.3382, 0.2076, 0.2891], ["C", "4e", 0.4018, 0.0037, 0.2629], ["H", "4e", 0.2334, 0.6298, 0.057], ["H", "4e", 0.3685, 0.1256, 0.8578], ["H", "4e", 0.4833, 0.0088, 0.3105], ["N", "4e", 0.0295, 0.1812, 0.1292], ["N", "4e", 0.0665, 0.6755, 0.4396], ["N", "4e", 0.2389, 0.2107, 0.2282], ["N", "4e", 0.3652, 0.7023, 0.6785]], "relaxed_in": "r²SCAN+rVV10", "starting_structure": "a measured one from the Crystallography Open Database"}, "ground_state": {"method": "r²SCAN+rVV10", "program": "dft", "energy_above_hull_meV_per_atom": 371, "magnetic_order": "none"}, "notes_on_the_results": {"notes": ["The conduction band comes within 0.02 eV of its bottom at the zone-boundary point k = (0.5, 0, 0) too.", "Electrons, whose edge lies at Γ: 1.68 mₑ along b, 2.96 along c and 3800 normal to the bc plane, with a harmonic mean of 3.21. Their band comes within 0.02 eV of that edge at the zone-boundary point k = (0.5, 0, 0), where the gap counts as direct. Their density-of-states mass, with all bands and valleys, is 3.68 mₑ. At the edge's own wavevector, the next band lies 0.29 eV higher. Among the states within 0.1 eV of the edge, that vertical distance falls to about 0.17 eV.", "The valence band comes within 0.02 eV of its top at the zone-boundary point k = (0.5, 0, 0) too.", "Holes, whose edge lies at a point near k = (0.35, 0, 0.43): 4.31 mₑ along b, 46.8 at 18° from the normal to the bc plane and 100 at 18° from c, with a harmonic mean of 11.4. Their band comes within 0.02 eV of that edge at the zone-boundary point k = (0.5, 0, 0), where the gap counts as direct. Their density-of-states mass, with all bands and valleys, is 12.8 mₑ. At the edge's own wavevector, the next band lies 0.02 eV lower. Among the states within 0.1 eV of the edge, that vertical distance falls to zero.", "The gap of these bands, 1.45 eV, is well under HSE06's with spin–orbit coupling, 2.79, so their edges may be other states than the real ones, or have other shapes.", "The remaining notes are on the crystal's structure and ground state.", "In our tests on crystals of molecules, so narrow a gap in r²SCAN+rVV10 was typically 25 to 40% narrower than HSE06's, which may itself be too narrow."], "on_the_method": {"known_error": "We have no test on crystals of molecules or on bands as narrow as its electrons' and holes', whose masses depend strongly on the functional, and whose real carriers often hop as small polarons."}}, "run_times": {"this_property": ["r²SCAN+rVV10 single point with band energies, 6 runs (48 atoms, 24 k-points): from 7 s (bands at 2 k-points) to 46 s (bands at 320 k-points) on 16 vCPUs, summing to 2.3 min.", "BoltzTraP2, band interpolation and Boltzmann transport (48 atoms, 6 bands, 298 irreducible k-points): 4 s on 4 vCPUs (Intel Xeon).", "Together these used 37 vCPU-minutes."]}}